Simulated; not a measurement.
{"formula": "Mn4InSnC2", "space_group": "P-6m2", "property": "magnetocrystalline anisotropy and orbital moments", "method": {"name": "r²SCAN with spin–orbit coupling, in the projected form, by second variation, summed by tetrahedra", "program": "dft", "known_error": "On 20 ferromagnetic metals in our tests, given their measured structures and orders, it had the measured easy direction for 16 and the anisotropy constant within a factor of two for 10, but another order can reverse its sign. r²SCAN has no unique form for spins that can tilt. On 60 random magnets with small cells, in the DFT code but with smearing, older PAW data and coarser k-meshes, the spin–orbit part in its multicollinear form, which we trust less, differed from the projected form's by a median of 21%, and had the other sign for 6. In the projected form, second variation came within 10% of self-consistent runs for 56 of the 58 of those that had both."}, "notes": ["The anisotropy is for 0 K, and includes the dipolar energy. We haven't tested the orbital moments against measurements.", "The remaining notes are on the crystal's structure and ground state.", "r²SCAN puts grey tin, the reference for Sn, about 0.1 eV per atom too far below white tin, the metal (against the real difference in Mehl et al., arXiv:2010.07168). So a metal's formation energy can be about 0.1 eV too high for each Sn atom, as our fit to measured intermetallics also finds, with a wide scatter. That changes its energy above the hull only where elemental Sn is a competing phase.", "r²SCAN can give a metal moments that are too large, or that the real one lacks, and can choose the wrong order."], "values": {"anisotropy_constant_MJ_per_m3": 0.56, "anisotropy_energy_meV_per_magnetic_atom": 0.093, "easy_axis": "c", "direction_is_clear_of_the_k_point_error": true, "orbital_moments_μB": {"spins along c": {"Mn1": 0.025, "Mn2": 0.023}, "spins along a": {"Mn1": 0.026, "Mn2": 0.025}}}, "structure": {"cell": {"a": 3.055, "c": 13.087}, "sites": [["Mn", "2g", 0, 0, 0.322], ["Mn", "2h", "1/3", "2/3", 0.1733], ["In", "1a", 0, 0, 0], ["Sn", "1d", "1/3", "2/3", 0.5], ["C", "2i", "2/3", "1/3", 0.2462]], "relaxed_in": "r²SCAN", "starting_structure": "a calculated one from the Open Quantum Materials Database"}, "ground_state": {"method": "r²SCAN", "program": "dft", "energy_above_hull_meV_per_atom": null, "magnetic_order": "antiferromagnetic"}, "notes_on_the_results": {"notes": ["In the calculated order, spins are parallel out to 4.03 Å, and opposed in all of the Mn2–Mn2 pairs at 4.54 Å and in none of the Mn1–Mn1 pairs at 4.66 Å. An element's sites are numbered as they come in the structure. The real crystal's pattern can be another.", "Spin–orbit coupling is added to the collinear state by second variation. In r²SCAN the spin moments within atomic spheres are Mn1 ±2.65, Mn2 ±2.44, C ±0.31 μB. The magnetic atoms are taken to be those of Mn1 and Mn2.", "The easy axis is c. Spins at right angles to it, along a, cost 0.093 meV per magnetic atom more, so K = 0.56 MJ/m³, to within about 0.05 from the k-points and how they are summed.", "In meV per magnetic atom, the energy along a less that along c is made of +0.187 from spin–orbit coupling in second variation with smearing, +0.018 from removing the smearing and −0.112 from the dipolar fields between the atoms (without a sample's shape). Half the change in each element's spin–orbit energy is Mn +0.215, In +0.022, Sn −0.057, C +0.000. That splits what two elements cause together equally between them, and would add up to the first part if second order were exact.", "Orbital moments are means over a site's atoms, projected on orthogonalised (Löwdin) atomic orbitals, in second variation, and positive where parallel to the atom's spin.", "The dipolar part is summed over the spin density of the run without spin–orbit coupling. It leaves out each atom's field on itself, taking an atom to be all the points that lie nearest to it. With touching spheres as the atoms, it would be −0.107 meV per magnetic atom, in place of −0.112.", "In its projected form, r²SCAN sees the spin density only along the direction that is being tested, so a tilt of the spins away from that direction has no exchange field.", "The finest k-mesh has 7,776 points. The directions' energies are summed on it by tetrahedra, which have no smearing but converge more slowly with the k-mesh. The density, the spin and orbital moments and the elements' shares have a Gaussian smearing of 0.1 eV. The PAW data and the cutoff, of 528 eV, are the defaults of the DFT code.", "The remaining notes are on the crystal's structure and ground state.", "The energy above the hull isn't given."]}, "run_times": {"this_property": ["r²SCAN single point (16 atoms, 288 k-points, spin-polarised): 15 s on 8 vCPUs (Intel Xeon).", "NumPy and SciPy, dipolar sum over the spin density: 4 s on 8 vCPUs (Intel Xeon).", "r²SCAN single point with force-theorem magnetic anisotropy, continued from the converged state, 3 runs (16 atoms, 288 k-points, spin-polarised): from 83 s to 9.8 min (7,776-point k-mesh for the non-self-consistent bands) on 8 vCPUs (Intel Xeon), summing to 15 min.", "Together these used 2.1 vCPU-hours."]}}